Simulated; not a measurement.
{"formula": "Ti2PdPtAl2", "space_group": "P-6m2", "property": "plasma frequency and Fermi velocity", "method": {"name": "r²SCAN", "program": "The DFT code and BoltzTraP2 26.3.1", "known_error": "In our tests on 28 metals, its plasma frequencies missed the measured ones by 13% in the median and were mostly too high, most of all in the magnets Fe and FeSn, at 1.7 and 2.6 times the measured."}, "notes": ["BoltzTraP2 interpolated the bands from 108 irreducible k-points. The sums over the Fermi surface are at 300 K, without spin–orbit coupling. The plasma frequency is Drude's, unscreened. All electrons are taken to have one mean free path λ, which isn't calculated. Correlations that make electrons heavier are left out.", "These are the figures of the magnetic order that is given, and can change much with that order.", "The remaining notes are on the crystal's structure and ground state.", "r²SCAN can give a metal moments that are too large, or that the real one lacks, and can choose the wrong order."], "values": {"plasma_frequency_eV": 3.05, "rms_fermi_velocity_1e5_m_per_s": 3.53, "resistivity_times_mean_free_path_1e-16_ohm_m2": 19.9, "lowest_plasma_frequency_eV": 2.33, "highest_plasma_frequency_eV": 3.35, "resistivity_times_mean_free_path_along_best_axis_1e-16_ohm_m2": 17.0, "resistivity_times_mean_free_path_along_worst_axis_1e-16_ohm_m2": 30.4}, "structure": {"cell": {"a": 4.41, "c": 5.462}, "sites": [["Ti", "2g", 0, 0, 0.2553], ["Pd", "1c", "1/3", "2/3", 0], ["Pt", "1f", "2/3", "1/3", 0.5], ["Al", "1d", "1/3", "2/3", 0.5], ["Al", "1e", "2/3", "1/3", 0]], "relaxed_in": "r²SCAN", "starting_structure": "a calculated one from the Open Quantum Materials Database"}, "ground_state": {"method": "r²SCAN", "program": "dft", "energy_above_hull_meV_per_atom": 5, "magnetic_order": "antiferromagnetic"}, "notes_on_the_results": {"notes": ["The plasma frequency is 3.35 eV in the ab plane and 2.33 along c, with a root mean square of 3.05. On their own k-mesh, these sums have 0.44 states per eV and atom at the Fermi level.", "The resistivity times λ is 17.0 × 10⁻¹⁶ Ω m² in the ab plane and 30.4 along c, with a harmonic mean of 19.9."]}, "run_times": {"this_property": ["r²SCAN single point with band energies, 3 runs (12 atoms, 864 k-points, spin-polarised): from 23 s (bands at 48 k-points) to 64 s (bands at 320 k-points) on 16 vCPUs (AMD EPYC), summing to 1.9 min.", "BoltzTraP2, band interpolation and Boltzmann transport, 2 runs (12 atoms, 18 bands): 6 s (108 irreducible k-points) and 8 s (48 irreducible k-points) on 4 vCPUs (AMD EPYC).", "Together these used 32 vCPU-minutes."]}}